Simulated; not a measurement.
{"formula": "AuAlSe2", "space_group": "Ibam", "property": "point defect", "of": {"defect": "Mg on Al's site"}, "method": {"name": "HSE06 supercell at one k-point, with the atoms held where r²SCAN+rVV10 left them after a search in PBEsol, and corrected for its size", "program": "VASP 6.6.1, with our DFT code for the band gap and the permittivities, and pydefect 0.10.1 for the correction"}, "notes": ["Charges from +1 to −1 were calculated, in a supercell of 48 atoms whose images lie 11.3 Å apart. There, at one mean-value k-point, away from Γ, VASP relaxed eight defect structures with PBEsol, and then, with r²SCAN+rVV10, the best at each charge that the defect held. A relaxation stops, often at its first step in the second functional, once it is predicted to gain under 4 meV more in the first or 8 meV in the second, and that gain is counted. One that runs out of steps may have up to 50 meV left. The size correction (after Kumagai and Oba) uses a static permittivity of 5.9 to 9.5 by axis.", "Only the nearest neighbours are listed, so longer bonds may be left out.", "A shallow level's depth isn't the hybrid's own, since the model takes its mass and permittivity from the study in r²SCAN.", "The remaining notes are on the crystal's structure and ground state.", "The gap in r²SCAN+rVV10 is typically 20 to 30% too narrow, by our tests.", "With spin–orbit coupling a gap in r²SCAN+rVV10 is usually too narrow, so it needn't be nearer the real one than the gap without."], "caution": "Some of these results are doubtful; see the notes after them.", "values": {"host_band_gap_eV": 2.03, "stable_charges": [0, -1], "transition_levels": [{"charges": "0/-1", "above_valence_band_eV": 0.07, "below_conduction_band_eV": 1.97, "kind": "shallow acceptor"}]}, "structure": {"cell": {"a": 6.598, "b": 9.407, "c": 6.189}, "sites": [["Au", "4c", 0, 0, 0], ["Al", "4b", 0.5, 0, 0.25], ["Se", "8j", 0.1911, 0.3551, 0]], "relaxed_in": "r²SCAN+rVV10", "starting_structure": "a guess, made by putting other elements into another crystal's structure, and relaxing or resizing it with learned potentials"}, "ground_state": {"method": "r²SCAN+rVV10", "program": "our DFT code", "energy_above_hull_meV_per_atom": 1, "magnetic_order": "none"}, "notes_on_the_results": {"notes": ["VASP then ran HSE06 on two of the defect's structures and on the perfect cell, with the atoms held. Those are the states that were stable in r²SCAN or might become so, and the hybrid hasn't tested any other charge. The valence-band top is the perfect cell's highest level, moved by r²SCAN's step from its k-point to the true top, and the gap of 2.0 eV is HSE06's by our DFT code. These values leave out spin–orbit coupling, which narrows the ground state's gap by 0.13 eV.", "As the Fermi level rises through the gap, the defect's charge goes from 0 to −1. (0/−1) is shallow: no deeper state of its hole was found, and a hydrogen-like model with a calculated band mass of 0.31 free-electron masses binds it by roughly 0.066 eV. No positive state was found to be stable in the gap.", "Counting from the valence-band top, the study from r²SCAN+rVV10's energies, in the same gap, has (0/−1) shallow, about 0.066 eV from the valence-band top by a hydrogen-like model.", "At a charge of −1, it has 4 Se at 2.57 Å and 2 Al at 3.09 Å, where Al had 4 Se at 2.42 Å and 2 Al at 3.09 Å.", "In HSE06 some of the charge is in a band at a charge of 0, so that state is left out.", "These further numbers aren't settled. A state at a charge of 0 isn't counted, since some of the charge is in a band. If it is counted, then by HSE06's own states, at 0 and −1, (0/−1) lies 0.34 eV inside the valence band. The energy of so spread a hole depends on the cell. At its one k-point, the perfect crystal's highest filled level lies 0.68 eV below the valence-band top, and the hole gains up to 0.11 eV by exchange with itself.", "The remaining notes are on the crystal's structure and ground state.", "Only estimates put some other structures of this formula higher, so one may still be lower. They rest partly on a stored DFT result in our DFT code's r²SCAN+D4, shifted by a fit to the scale of our DFT code's r²SCAN+rVV10, and partly on a structure that a learned potential relaxed, and DFT didn't."], "on_the_method": {"known_error": "Only two deep acceptors' levels were checked, which were 0.06 and 0.13 eV deeper than measured."}}, "run_times": {"this_property": ["Our DFT code, r²SCAN single point, 2 runs (8 atoms): 5 s (48 k-points) and 9 s (192 k-points) on 4 vCPUs (AMD EPYC).", "Our DFT code, r²SCAN single point with band energies, 5 runs (8 atoms, 48 k-points): from 5 s (bands at 7 k-points) to 16 s (bands at 76 k-points) on 4 vCPUs (AMD EPYC), summing to 38 s.", "Our DFT code, HSE06 single point with band energies (8 atoms, 48 k-points, bands at 2 k-points): 20 s on 16 vCPUs (AMD EPYC).", "Our DFT code, r²SCAN single point with band energies (8 atoms, 5×5×5 k-mesh, bands at 4 k-points): 9 s on 4 vCPUs (Intel Xeon).", "Our DFT code, r²SCAN DFPT Γ-point phonons, permittivity and Born charges with their ground state (8 atoms, 72 k-points, further k-points of its own for the field's response): 40 s on 16 vCPUs (Intel Xeon).", "pydefect, finite-size charge corrections, 9 runs: 3 to 4 s each on 4 vCPUs (Intel Xeon), summing to 31 s.", "Its runs, timed or not, include those on the perfect crystal, and the semilocal search for the defect's structures."]}}